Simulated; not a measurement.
{"formula": "Pt2GaSi", "space_group": "Pmmn", "property": "plasma frequency and Fermi velocity", "method": {"name": "r²SCAN", "program": "The DFT code and BoltzTraP2 26.3.1", "known_error": "In our tests on 28 metals, its plasma frequencies missed the measured ones by 13% in the median and were mostly too high, most of all in the magnets Fe and FeSn, at 1.7 and 2.6 times the measured."}, "notes": ["BoltzTraP2 interpolated the bands from 13230 irreducible k-points. The sums over the Fermi surface are at 300 K, without spin–orbit coupling. The plasma frequency is Drude's, unscreened. All electrons are taken to have one mean free path λ, which isn't calculated. Correlations that make electrons heavier are left out."], "structure": {"origin_choice": 2, "cell": {"a": 3.718, "b": 5.375, "c": 6.535}, "sites": [["Pt", "4e", 0.25, 0.001, 0.2281], ["Ga", "2a", 0.25, 0.25, 0.5752], ["Si", "2b", 0.25, 0.75, 0.9119]], "relaxed_in": "r²SCAN", "starting_structure": "a calculated one from the Alexandria database"}, "values": {"plasma_frequency_eV": 7.16, "rms_fermi_velocity_1e5_m_per_s": 9.85, "resistivity_times_mean_free_path_1e-16_ohm_m2": 9.8, "lowest_plasma_frequency_eV": 5.75, "highest_plasma_frequency_eV": 8.13, "resistivity_times_mean_free_path_along_best_axis_1e-16_ohm_m2": 7.49, "resistivity_times_mean_free_path_along_worst_axis_1e-16_ohm_m2": 14.7}, "ground_state": {"method": "r²SCAN", "program": "dft", "energy_above_hull_meV_per_atom": 62, "magnetic_order": "none"}, "notes_on_the_results": {"notes": ["The plasma frequency is 8.13 eV along a, 7.40 along c and 5.75 along b, with a root mean square of 7.16. On their own k-mesh, these sums have 0.33 states per eV and atom at the Fermi level.", "The resistivity times λ is 7.49 × 10⁻¹⁶ Ω m² along a, 9.57 along c and 14.7 along b, with a harmonic mean of 9.80.", "The remaining notes are on the crystal's structure and ground state.", "The crystal lies 62 meV per atom above another structure of this formula, one built by analogy with a form of Pt₂GeSi, in space group P2_1/m."]}, "run_times": {"this_property": ["r²SCAN single point with band energies (8 atoms, 360 k-points, bands at 105 k-points): 26 s on 4 vCPUs (Intel Xeon).", "r²SCAN single point with band energies, 22 runs (8 atoms, 360 k-points): from 8 s (bands at 320 k-points) to 33 s (bands at 1,183 k-points) on 16 vCPUs, summing to 6.4 min.", "BoltzTraP2, band interpolation and Boltzmann transport, 4 runs (8 atoms, 6 bands): from 14 s (272 irreducible k-points) to 39 s (1,755 irreducible k-points) on 4 vCPUs (AMD EPYC), summing to 91 s.", "BoltzTraP2, band interpolation and Boltzmann transport, 2 runs (8 atoms, 6 bands): 63 s (4,734 irreducible k-points) and 11 min (13,230 irreducible k-points) on 32 vCPUs.", "Together these used 8.2 vCPU-hours."]}}